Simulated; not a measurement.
{"formula": "ZnTe", "space_group": "F-43m", "property": "relaxed structure and ground state", "method": {"name": "r²SCAN+D3", "program": "dft", "in_general": "The crystal is relaxed with density functional theory in a plane-wave PAW code, using r²SCAN+D3, with spin. That is r²SCAN, a meta-GGA functional, with the D3(BJ) correction for dispersion forces. DFT starts from a learned potential's guess (PET-MAD or PET-OMat) where that lies near the starting structure, and from the starting structure too where the guess goes far. A few collinear magnetic orders are tried wherever a moment survives, and the relaxation keeps the starting symmetry unless such an order lowers it. All this is at 0 K, for perfectly ordered crystals, without zero-point energy, spin–orbit coupling or a Hubbard U. D3 adds an attraction between pairs of atoms, whose strength goes by their elements and their numbers of neighbours. It is used with Becke–Johnson damping and without its three-body term. D4 has one, but its pair terms differ too, since they depend on charges and have other fitted numbers. In the binding between layers, chains or molecules, that difference outweighed the triples in about half of 38 crystals that we compared. For some elements the pairs' strength can change abruptly with the number of neighbours, which put steps of up to 75 meV per atom in the energies of their measured crystals as we scaled the cells. Such steps turned up with Cr, Mn, Fe, Co, Ni, Ge, Mo, Tc, Ru, Pd, In, Sn, W, Re, Tl and Pb, though seldom with some of them.", "caveats": ["Spin–orbit coupling, which is left out, may narrow this gap. In our tests on 257 tellurides, pooled over methods from PBE and r²SCAN to hybrids and G₀W₀, it took 0.2 eV off the gap in the median, and up to 0.6."]}, "structure": {"cell": {"a": 6.078}, "sites": [["Zn", "4a", 0, 0, 0], ["Te", "4c", 0.25, 0.25, 0.25]], "relaxed_in": "r²SCAN+D3", "starting_structure": "a measured one from the Crystallography Open Database", "before_relaxation": {"space_group": "F-43m", "cell": {"a": 6.079}, "sites": [["Zn", "4a", 0, 0, 0], ["Te", "4c", 0.25, 0.25, 0.25]]}}, "values": {"volume_Å3_per_atom": 28.07, "density_g_per_cm3": 5.71, "formation_energy_eV_per_atom": -0.534, "band_gap_eV": 1.88, "least_direct_gap_eV": 1.88, "magnetic_order": "none"}, "measured": ["Measured at an unlisted temperature: a = 6.089 Å (Juza et al., Zeitschrift für anorganische und allgemeine Chemie 285, 61, 1956; COD 1540181). The relaxed volume is 0.5% smaller.", "The calculation began from the structure of COD 1523214 (Baudour et al., Journal of Physics and Chemistry of Solids, 1989, doi:10.1016/0022-3697(89)90493-9)."], "notes_on_the_results": {"notes": ["Relaxed ZnTe: space group F-43m, 2 atoms in the primitive cell, 28.07 Å³ per atom, 5.71 g/cm³", "Neighbours: Zn has 4 Te at 2.63 Å [ZnTe₄ tetrahedron]. Te has 4 Zn at 2.63 Å.", "Formation energy: −0.534 eV per atom, from hcp Zn (space group P6_3/mmc) and trigonal Te (space group P3_121).", "Magnetism: no moments survive from a start with parallel spins.", "Band gap (r²SCAN+D3): 1.88 eV, direct, at Γ. Spin–orbit coupling, which is left out, may narrow this gap. In our tests on 257 tellurides, pooled over methods from PBE and r²SCAN to hybrids and G₀W₀, it took 0.2 eV off the gap in the median, and up to 0.6."]}, "run_times": {"this_calculation": ["r²SCAN+D3 single point, 2 runs (2 atoms): 2 s (9×9×9 k-mesh) and 4 s (6×6×6 k-mesh, spin-polarised) on 4 vCPUs (Intel Xeon).", "r²SCAN+D3 relaxation (2 atoms, 6×6×6 k-mesh, 4 steps): 4 s on 4 vCPUs (Intel Xeon).", "r²SCAN+D3 single point with band energies, 2 runs (2 atoms, 6×6×6 k-mesh): 4 s (bands at 9 k-points) and 7 s (bands at 45 k-points) on 4 vCPUs (Intel Xeon).", "s-dftd3, D3 dispersion energies at several volumes (2 atoms): 1 s on 4 vCPUs (AMD EPYC).", "Together these used 88 vCPU-seconds."]}}